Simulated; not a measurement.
{"material": "ZnO with Ga on 8.33% of the cation sites and compensating vacancies on 4.17% of the cation sites, stress-free", "series": ["ZnO with 4 X on cation sites and 2 cation vacancies, in a cell of 48 formula units, stress-free: the element X changes", "ZnO with 2n Ga on cation sites and n cation vacancies, in a cell of 48 formula units, stress-free: the number n changes"], "method": "Plane-wave PAW DFT in our DFT code, with static nuclei, in a neutral periodic cell of 48 formula units, Zn42Ga4O48. Structures were searched with the learned potential PET-MAD, which also proposed the steps, and relaxed on r²SCAN+rVV10's forces at the k-point (¼, ¼, ¼). Values in r²SCAN, PBEsol and LDA are each relaxed again in that functional, on its own lattice, and HSE06's are single points on the r²SCAN+rVV10 structures. Energies, gaps and charges are taken on four k-points that include Γ, after a search for lower electronic states, which also tries spin in the main method, and in the others if the gap is narrow. A gap is between the last filled and the first empty level there, a defect's included. The smooth cutoff is centred at 570 eV, or 510 eV in HSE06. The cell's size and c/a are free, and it keeps its hexagonal or cubic shape. The cations are in one fixed quasi-random arrangement. Coordinations are Hoppe's effective ones, with their weighted bond lengths. PET-MAD tried each compensating vacancy or guest anion on each site in turn, separately in each stress-free phase. The layered structure is the wurtzite's own cell, relaxed with each column's mean buckling held at zero, so it needn't be a minimum. Rock salt and zinc blende have a quasi-random arrangement of their own. Two cells' levels are lined up by the mean electrostatic potential at their O atoms. There is no vibrational, surface or interface energy.", "known_errors": ["The checks against measurements give mean differences, for r²SCAN+rVV10 unless another method is named. Our marks were set beforehand. A value's is in brackets, and changes between compositions or stresses have to be within 50% of their size, with 80% going the right way.", "The lattice constant a, against AlScN and GaScN films: 0.8% off on 13 values (mark 1%); the changes are 31% off; 9 of 9 go the right way. This met our marks.", "The ratio c/a, against AlScN, AlBN, GaScN and ZnMgO films: 0.9% off on 20 values (mark 1.5%); the changes are 33% off; 12 of 12 go the right way. This met our marks.", "The HSE06 gap, against AlScN, AlBN, AlYN and ZnMgO films: 12% off on 13 values (mark 10%); the changes are 39% off; 7 of 8 go the right way. This missed our marks.", "The dopant's share past which rock salt is lower than wurtzite, against where it first appears in films: 33% off on 4 values (mark 25%). This missed our marks. It's 49% against 35 to 40% in AlScN, 37% against 58% in ZnMgO, and 19% against 30% in AlCrN.", "Other dopants weren't checked, nor the effects of vacancies or strain.", "VASP's r²SCAN+rVV10 differs by 1% on 7 energies (of 339 meV per formula unit on average).", "In undoped crystals, on 33 energies (of 350 meV per formula unit on average), the differences from the RPA are 3% for r²SCAN+rVV10, 5% for r²SCAN, 9% for PBEsol, 6% for LDA and 4% for HSE06.", "A doped cell's stress-free phases are searched twice, the second time harder. So a lower form may remain.", "Another quasi-random arrangement of the dopants changed 36 energies between phases by 5% on average, and 27 meV per formula unit at most."], "energy_over_the_wurtzite_phase_meV_per_formula_unit": {"layered hexagonal (held flat)": {"r²SCAN+rVV10": 81.5, "r²SCAN": 93.0, "PBEsol": 94.3, "LDA": 93.8, "HSE06": 105.3, "methods_agree_on_the_sign": "yes"}, "rock salt": {"r²SCAN+rVV10": 101.9, "r²SCAN": 154.5, "PBEsol": 168.0, "LDA": 154.8, "HSE06": 211.0, "methods_agree_on_the_sign": "yes"}, "zinc blende": {"r²SCAN+rVV10": 21.8, "r²SCAN": 22.1, "PBEsol": 17.6, "LDA": 17.1, "HSE06": 27.1, "methods_agree_on_the_sign": "yes"}}, "lowest_of_these": {"r²SCAN+rVV10": "wurtzite", "r²SCAN": "wurtzite", "PBEsol": "wurtzite", "LDA": "wurtzite", "HSE06": "wurtzite"}, "changes": {"from": "ZnO, stress-free", "the layered hexagonal (held flat) phase's energy over the wurtzite phase's, in meV per formula unit": {"r²SCAN+rVV10": -26.1, "r²SCAN": -25.8, "PBEsol": -27.4, "LDA": -30.6, "HSE06": -25.9, "methods_agree_on_the_sign": "yes"}, "the rock salt phase's energy over the wurtzite phase's, in meV per formula unit": {"r²SCAN+rVV10": -49.8, "r²SCAN": -51.4, "PBEsol": -56.2, "LDA": -61.9, "HSE06": -52.4, "methods_agree_on_the_sign": "yes"}, "the zinc blende phase's energy over the wurtzite phase's, in meV per formula unit": {"r²SCAN+rVV10": 4.4, "r²SCAN": 4.1, "PBEsol": 3.6, "LDA": 3.9, "HSE06": 4.2, "methods_agree_on_the_sign": "yes"}, "the wurtzite phase's gap, in eV": {"r²SCAN+rVV10": -0.16, "r²SCAN": -0.19, "PBEsol": -0.16, "LDA": -0.17, "HSE06": -0.25, "methods_agree_on_the_sign": "yes"}, "the wurtzite phase's last filled and first empty levels, in eV": {"HSE06": [0.32, 0.07]}}, "phases": {"wurtzite": {"search": "PET-MAD relaxed 171 starts, of which 169 kept this phase, and r²SCAN+rVV10 refined 18.", "r²SCAN+rVV10": {"a_A": 3.226, "c_A": 5.172, "c_over_a": 1.604, "mean_u": 0.3817, "least_and_most_buckling_of_a_column_A": [0.45, 0.69], "volume_per_cation_site_A3": 23.3, "by_element": {"Zn": {"coordination": 4.0, "bond_A": 1.964, "bader_charge_e": 1.29}, "Ga": {"coordination": 3.9, "bond_A": 1.854, "bader_charge_e": 1.91}, "O": {"coordination": 3.8, "bond_A": 1.951, "bader_charge_e": -1.29}}}, "r²SCAN": {"a_A": 3.236, "c_A": 5.19}, "PBEsol": {"a_A": 3.23, "c_A": 5.193}, "LDA": {"a_A": 3.189, "c_A": 5.133}, "gap_eV": {"r²SCAN+rVV10": 1.05, "r²SCAN": 1.07, "PBEsol": 0.56, "LDA": 0.64, "HSE06": 2.32}, "lowest_sites_found": [{"what": "cation vacancy", "bonded_sites": ["O", "O", "O", "O"], "nearest_dopant_A": 3.2, "nearest_vacancy_A": 5.6}, {"what": "cation vacancy", "bonded_sites": ["O", "O", "O", "O"], "nearest_dopant_A": 3.2, "nearest_vacancy_A": 5.6}]}, "layered hexagonal (held flat)": {"r²SCAN+rVV10": {"a_A": 3.408, "c_A": 4.421, "c_over_a": 1.297, "mean_u": 0.5, "least_and_most_buckling_of_a_column_A": [0.0, 0.0], "volume_per_cation_site_A3": 22.23, "by_element": {"Zn": {"coordination": 4.4, "bond_A": 2.018, "bader_charge_e": 1.31}, "Ga": {"coordination": 4.5, "bond_A": 1.917, "bader_charge_e": 1.94}, "O": {"coordination": 4.2, "bond_A": 2.007, "bader_charge_e": -1.31}}}, "r²SCAN": {"a_A": 3.415, "c_A": 4.444}, "PBEsol": {"a_A": 3.409, "c_A": 4.458}, "LDA": {"a_A": 3.369, "c_A": 4.397}, "gap_eV": {"r²SCAN+rVV10": 1.37, "r²SCAN": 1.41, "PBEsol": 0.87, "LDA": 0.98, "HSE06": 2.65}, "last_filled_and_first_empty_levels'_shifts_from_the_wurtzite_phase_eV": {"HSE06": [-0.29, 0.05]}}, "rock salt": {"search": "PET-MAD relaxed 171 starts, of which 171 kept this phase, and r²SCAN+rVV10 refined 18.", "r²SCAN+rVV10": {"a_A": 4.244, "volume_per_cation_site_A3": 19.11, "by_element": {"Zn": {"coordination": 5.9, "bond_A": 2.121, "bader_charge_e": 1.34}, "Ga": {"coordination": 5.9, "bond_A": 2.002, "bader_charge_e": 1.97}, "O": {"coordination": 5.6, "bond_A": 2.107, "bader_charge_e": -1.33}}}, "r²SCAN": {"a_A": 4.257}, "PBEsol": {"a_A": 4.256}, "LDA": {"a_A": 4.205}, "gap_eV": {"r²SCAN+rVV10": 1.67, "r²SCAN": 1.66, "PBEsol": 0.97, "LDA": 1.19, "HSE06": 2.89}, "last_filled_and_first_empty_levels'_shifts_from_the_wurtzite_phase_eV": {"HSE06": [-0.29, 0.29]}, "lowest_sites_found": [{"what": "cation vacancy", "bonded_sites": ["O", "O", "O", "O", "O", "O"], "nearest_dopant_A": 3.0, "nearest_vacancy_A": 5.2}, {"what": "cation vacancy", "bonded_sites": ["O", "O", "O", "O", "O", "O"], "nearest_dopant_A": 3.0, "nearest_vacancy_A": 5.2}]}, "zinc blende": {"search": "PET-MAD relaxed 171 starts, of which 171 kept this phase, and r²SCAN+rVV10 refined 10.", "r²SCAN+rVV10": {"a_A": 4.534, "volume_per_cation_site_A3": 23.3, "by_element": {"Zn": {"coordination": 4.0, "bond_A": 1.962, "bader_charge_e": 1.28}, "Ga": {"coordination": 3.9, "bond_A": 1.854, "bader_charge_e": 1.91}, "O": {"coordination": 3.8, "bond_A": 1.95, "bader_charge_e": -1.28}}}, "r²SCAN": {"a_A": 4.549}, "PBEsol": {"a_A": 4.545}, "LDA": {"a_A": 4.488}, "gap_eV": {"r²SCAN+rVV10": 0.96, "r²SCAN": 1.0, "PBEsol": 0.51, "LDA": 0.59, "HSE06": 2.18}, "last_filled_and_first_empty_levels'_shifts_from_the_wurtzite_phase_eV": {"HSE06": [0.02, -0.11]}, "lowest_sites_found": [{"what": "cation vacancy", "bonded_sites": ["O", "O", "O", "O"], "nearest_dopant_A": 3.2, "nearest_vacancy_A": 4.5}, {"what": "cation vacancy", "bonded_sites": ["O", "O", "O", "O"], "nearest_dopant_A": 3.2, "nearest_vacancy_A": 4.5}]}}, "r²SCAN+rVV10_structure_of_the_wurtzite_phase": {"cell_A": [[9.677, 0.0, 0.0], [0.0, 11.174, 0.0], [0.0, 0.0, 10.345]], "fractional_positions": {"Zn": "0.0003 0.0001 0.0008; 0.1674 0.2487 0.0020; 0.9987 0.1680 0.2515; 0.1684 0.4164 0.2513; 0.9977 0.0029 0.4983; 0.1691 0.2478 0.5008; 0.9995 0.1655 0.7502; 0.1634 0.4144 0.7520; 0.0004 0.4996 0.0035; 0.1675 0.7513 0.0022; 0.0016 0.6684 0.2537; 0.1683 0.9189 0.2511; 0.9998 0.5033 0.4995; 0.1684 0.7504 0.5030; 0.9992 0.6673 0.7537; 0.1667 0.9169 0.7498; 0.3344 0.0006 0.9999; 0.5002 0.2480 0.9925; 0.3388 0.1669 0.2531; 0.4991 0.4105 0.2571; 0.3346 0.1676 0.7450; 0.3320 0.5008 0.0038; 0.5002 0.7509 0.9917; 0.3363 0.6670 0.2561; 0.5012 0.9149 0.2536; 0.3342 0.6706 0.7492; 0.5021 0.9126 0.7429; 0.6657 0.0010 0.9970; 0.8327 0.2486 0.9992; 0.6638 0.1661 0.2543; 0.8339 0.4151 0.2532; 0.6619 0.0010 0.4974; 0.8277 0.2483 0.4996; 0.6658 0.1672 0.7420; 0.8358 0.4157 0.7505; 0.6676 0.4999 0.9995; 0.8331 0.7510 0.9984; 0.8306 0.9191 0.2517; 0.6650 0.4988 0.4978; 0.8286 0.7505 0.5014; 0.6644 0.6689 0.7478; 0.8325 0.9168 0.7485", "Ga": "0.3370 0.0008 0.4965; 0.5014 0.4146 0.7465; 0.3364 0.5011 0.4979; 0.6666 0.6654 0.2528", "O": "0.9997 0.9990 0.1920; 0.1681 0.2506 0.1921; 0.0006 0.1690 0.4408; 0.1749 0.4189 0.4469; 0.0007 0.9993 0.6894; 0.1659 0.2504 0.6913; 0.0008 0.1665 0.9409; 0.1673 0.4168 0.9407; 0.0008 0.5008 0.1944; 0.1687 0.7512 0.1931; 0.0002 0.6695 0.4424; 0.1736 0.9188 0.4452; 0.0012 0.5011 0.6910; 0.1654 0.7492 0.6934; 0.0005 0.6664 0.9444; 0.1671 0.9170 0.9393; 0.3350 0.9985 0.1890; 0.5008 0.2516 0.1827; 0.3177 0.1529 0.4373; 0.4929 0.4299 0.4417; 0.3330 0.0007 0.6795; 0.4994 0.2575 0.7098; 0.3313 0.1659 0.9374; 0.4988 0.4210 0.9293; 0.3357 0.4992 0.1916; 0.5093 0.7439 0.1900; 0.3162 0.6529 0.4406; 0.4915 0.9267 0.4389; 0.3407 0.4945 0.6845; 0.4992 0.7473 0.7066; 0.3313 0.6650 0.9422; 0.4990 0.9179 0.9377; 0.6654 0.9980 0.1867; 0.8326 0.2517 0.1885; 0.6778 0.1603 0.4357; 0.8359 0.4170 0.4429; 0.6670 0.0002 0.6898; 0.8353 0.2513 0.6914; 0.6682 0.1669 0.9365; 0.8336 0.4174 0.9410; 0.6654 0.5058 0.1916; 0.8254 0.7459 0.1919; 0.6828 0.6575 0.4264; 0.8347 0.9152 0.4406; 0.6599 0.4953 0.6932; 0.8334 0.7481 0.6917; 0.6687 0.6650 0.9420; 0.8344 0.9165 0.9399"}}, "run_times": ["one phase's search with PET-MAD, and its r²SCAN+rVV10 relaxations in our DFT code, 6 runs (94 atoms): 489 to 1,105 s each on 8 vCPUs (AMD EPYC 9755, Intel Xeon).", "one route's r²SCAN+rVV10 relaxations and elastic bands in our DFT code, with starts and steps from PET-MAD (94 atoms): 593 s on 8 vCPUs (AMD EPYC 9755).", "r²SCAN+rVV10 single points in our DFT code, with a search for lower electronic states and Bader charges (94 atoms): 555 s on 8 vCPUs (AMD EPYC 9755).", "the phases, bands and saddle relaxed again in r²SCAN, in our DFT code, with steps from PET-MAD (94 atoms): 564 s on 8 vCPUs (AMD EPYC 9755).", "r²SCAN single points in our DFT code, with a search for lower electronic states (94 atoms): 175 s on 8 vCPUs (AMD EPYC 9755).", "the phases, bands and saddle relaxed again in PBEsol, in our DFT code, with steps from PET-MAD (94 atoms): 506 s on 8 vCPUs (AMD EPYC 9755).", "PBEsol single points in our DFT code, with a search for lower electronic states (94 atoms): 500 s on 8 vCPUs (AMD EPYC 9755).", "the phases, bands and saddle relaxed again in LDA, in our DFT code, with steps from PET-MAD (94 atoms): 453 s on 8 vCPUs (AMD EPYC 9755).", "LDA single points in our DFT code, with a search for lower electronic states (94 atoms): 243 s on 8 vCPUs (AMD EPYC 9755).", "HSE06 single points in our DFT code, with a search for lower electronic states (94 atoms): 58 s on one H100."]}